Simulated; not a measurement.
{"formula": "YPd2O4", "space_group": "I4_1/a", "property": "Bader charges", "method": {"name": "r²SCAN, with Bader's analysis of the density", "program": "our DFT code", "known_error": "In our tests on over 100 crystals, our DFT code's and VASP's mean charges of an element differed by 0.01 e in the median, and by about 0.3 e at most, in perchlorates, where our DFT code's match a calculation with all the electrons."}, "notes": ["A Bader charge is not an oxidation state: in a salt it's usually smaller, and in an alloy it also counts how the atoms share the space.", "Our own script averages the atoms' charges, and gives any maximum of the density on a bond between two like atoms of a non-metal or metalloid to those atoms.", "Electrons between the atoms, as in an electride, count as an atom's unless the density has a maximum there."], "values": {"mean_charges_e": {"Y": 2.28, "Pd": 1.02, "O": -1.08}, "mean_basin_volumes_Å3": {"Y": 11.8, "Pd": 13.4, "O": 11.0}}, "structure": {"origin_choice": 2, "cell": {"a": 5.746, "c": 10.009}, "sites": [["Y", "4a", 0, 0.25, 0.125], ["Pd", "8d", 0, 0, 0.5], ["O", "16f", 0.1557, 0.0596, 0.3229]], "relaxed_in": "r²SCAN", "starting_structure": "a calculated one from the Materials Project"}, "ground_state": {"method": "r²SCAN", "program": "our DFT code", "energy_above_hull_meV_per_atom": 0, "magnetic_order": "none"}, "run_times": {"this_property": ["Our DFT code, r²SCAN single point with Bader charges (14 atoms, 576 k-points): 7 s on 16 vCPUs (AMD EPYC)."]}}